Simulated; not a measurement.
{"formula": "FePd5", "space_group": "R32", "property": "magnetic ground state among collinear orders", "method": {"name": "r²SCAN", "program": "dft", "known_error": "On metals of V to Ni other than oxides and halides in our tests, it told rightly whether a magnet has a net moment or is an antiferromagnet in 82 of 96, made strong magnets' net moments 14% too large on average, and gave moments to 13 of 22 that have no magnetic order. Its competing phases and elements may have used any of our builds. Put on one zero, their energies agreed within 0.13 meV per atom in nine of ten, but about one magnetic run in fifty ended in another state."}, "notes": ["The moments are spins alone, and a site's is that within a sphere whose radius is about 0.4 of its atom's shortest bond.", "A label such as Pd1 counts that element's sites, in the structure's order.", "Moments that are too large can reverse the polarisation's sign, as they do in iron.", "r²SCAN puts the magnetic metals Cr, Fe and Co too low in energy beside many of their compounds, so one that has been made can seem unstable, most of all where that element is among its competing phases.", "In our tests r²SCAN made most magnetic metals' net moments too large, a few by over half. A weak moment can be several times too large, and even a large one may not be real."], "caution": "Some of these results are doubtful; see the notes after them.", "structure": {"cell": {"a": 4.75, "c": 13.456}, "sites": [["Fe", "3a", 0, 0, 0], ["Pd", "6c", 0, 0, 0.334], ["Pd", "9e", 0.3358, 0, 0.5]], "relaxed_in": "r²SCAN", "starting_structure": "a calculated one from the Alexandria database"}, "values": {"magnetic_order": "ferromagnetic", "kind_of_order_is_decided_in_this_method": true, "net_moment_μB_per_formula_unit": 5.0, "magnetisation_T": 0.66, "site_moments_μB": {"Fe": 3.61, "Pd1": 0.29, "Pd2": 0.32}, "spin_polarisation_at_fermi_level_percent": -56, "list_of_orders": [{"order": "parallel spins", "energy_meV_per_magnetic_atom": 0}, {"order": "spins opposed in none of the Fe–Fe pairs at 4.75 Å and half at 5.26 Å", "energy_meV_per_magnetic_atom": 44}, {"order": "spins opposed in none of the Fe–Fe pairs at 4.75 Å and all at 5.26 Å", "energy_meV_per_magnetic_atom": 71}, {"order": "spins opposed in 2/3 of the Fe–Fe pairs at 4.75 Å and 2/3 at 5.26 Å", "energy_meV_per_magnetic_atom": 82}]}, "ground_state": {"method": "r²SCAN", "program": "dft", "energy_above_hull_meV_per_atom": 39}, "notes_on_the_results": {"notes": ["By their coarse meshes of k-points, the list's energies can be several meV off.", "The polarisation is averaged over about 0.1 eV, and is negative since it favours the minority spin.", "The crystal lies 39 meV per atom above another structure of this formula, one from Alexandria in space group Cmmm.", "This is the lowest state found from seven collinear starts. The list's distances and energies, per Fe, are from rougher runs with fewer k-points, on the structure relaxed from parallel spins. With the two compared states relaxed and with the full k-points, the best other state of short period (spins opposed in none of the pairs at 4.75 Å and all at 5.26 Å) lies 70 meV per Fe higher. An order that turns over less often, as with two layers up and two down, or unevenly, as with one spin in four, lies closer to parallel spins, at +44 meV per Fe in the rougher runs, but isn't counted as the best other state. The list leaves out further states, from +85 up."]}}